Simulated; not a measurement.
{"formula": "VO2F", "space_group": "Pnma", "property": "relaxed structure and formation energy", "method": {"name": "r²SCAN+rVV10", "program": "dft", "known_error": "On crystals of molecules or chains in our tests, it missed measured formation enthalpies by 0.07 eV per atom and volumes by 3% on average. Its competing phases and elements may have used any of our builds. Put on one zero, their energies agreed within 0.13 meV per atom in nine of ten, but about one magnetic run in fifty ended in another state."}, "notes": ["The hull is built from a list of measured and predicted phases of these elements, in the same method. Most of those were relaxed by a learned potential and then loosely by DFT, which in a few left the potential's cell as it was.", "In our tests the cohesive energies of 22 transition metals missed by 0.4 eV per atom on average, and a compound carries its elements' errors in proportion.", "A label such as O1 counts that element's sites, in the structure's order.", "The formation energy is relative to bcc V, O₂ molecules and F₂ molecules.", "The relaxed crystal is itself among the listed phases, one from the Materials Project.", "In our tests on thirteen oxides of pentavalent V, the gap in r²SCAN was from 13% narrower than the measured one to 30% wider, and more often wider."], "values": {"formation_energy_eV_per_atom": -2.664, "energy_above_hull_meV_per_atom": 8, "cohesive_energy_eV_per_atom": 5.54, "band_gap_eV": 2.75, "gap_is_direct": false, "least_direct_gap_eV": 2.97, "density_g_per_cm3": 3.6, "volume_Å3_per_atom": 11.74, "magnetic_order": "none", "dimensions_of_bonding": 1, "is_polar": false, "nearest_neighbours_Å": {"V–O": 1.57, "V–F": 1.73}, "neighbours": {"V": "4 O (1 at 1.57, 2 at 1.87 and 1 at 2.01 Å) and 1 F at 1.73 Å [distorted VO₄F square pyramid; 1 more O at 2.64 Å]", "O1": "1 V at 1.57 Å", "O2": "3 V (2 at 1.87 and 1 at 2.01 Å)", "F": "1 V at 1.73 Å"}, "shortest_distances_of_other_pairs_Å": {"V–V": 3.07}, "lowest_mixture_of_other_formulas": [{"formula": "V2O3F4", "space_group": "C2/c", "share_of_atoms": 0.562, "formation_energy_eV_per_atom": -2.801, "structure_is_from": "our own calculations"}, {"formula": "V2O5", "space_group": "P4/n", "share_of_atoms": 0.438, "formation_energy_eV_per_atom": -2.507, "structure_is_from": "our own calculations"}], "energy_above_that_mixture_meV_per_atom": 8}, "structure": {"cell": {"a": 12.562, "b": 3.554, "c": 4.208}, "sites": [["V", "4c", 0.0924, 0.25, 0.1109], ["O", "4c", 0.0927, 0.25, 0.484], ["O", "4c", 0.4373, 0.25, 0.5027], ["F", "4c", 0.2253, 0.25, 0.0048]], "relaxed_in": "r²SCAN+rVV10", "before_relaxation": {"source": "a calculated one from the Materials Project", "space_group": "Pnma", "cell": {"a": 12.843, "b": 3.568, "c": 4.238}, "sites": [["V", "4c", 0.0909, 0.25, 0.109], ["O", "4c", 0.0917, 0.25, 0.4847], ["O", "4c", 0.4389, 0.25, 0.5035], ["F", "4c", 0.2217, 0.25, 0.0024]]}}, "notes_on_the_results": {"notes": ["DFT reaches this structure both by itself and after a learned potential has taken the relaxation's first steps. No distortion of lower symmetry was looked for, except any that an order of spins or orbitals brings, so the crystal may be unstable against one.", "Through its 4 O and 1 F, V shares edges with 2 V, and corners with 2 V (V–O–V 143°).", "The strongest bonds, judged by their lengths, form chains, and the shortest contact between those is V–O at 2.64 Å.", "Another structure of this formula, one from the Materials Project in space group Cc, lies 8 meV per atom below the crystal. That structure has a formation energy of −2.671 eV per atom and 11.5 Å³ per atom, and is listed with 8 atoms in its primitive cell. On its own mesh of k-points, that structure's gap is 1.9 eV in r²SCAN+rVV10.", "The V₂O₅ in the mixture lies 13 meV per atom below a measured form, which is in space group Pmmn (COD 2020756).", "No moments survive from a start with parallel spins.", "The band gap is indirect, from the zone-boundary point k = (0, 0.5, 0.5) to Γ. The least direct gap lies at a point near k = (0, 0.41, 0.5). Here k is in the reciprocal axes of the conventional cell."]}, "run_times": {"relaxation_and_ground_state": ["r²SCAN+rVV10 single point, 2 runs (16 atoms, spin-polarised): 14 s (40 k-points) and 15 s (48 k-points) on 4 vCPUs (AMD EPYC).", "r²SCAN+rVV10 relaxation, 3 runs (16 atoms): from 6 s (48 k-points, 2 steps) to 10 s (40 k-points, 9 steps) on 16 vCPUs (AMD EPYC), summing to 25 s.", "r²SCAN+rVV10 relaxation, 2 runs (16 atoms, 6 steps): 15 s (40 k-points) and 20 s (32 k-points) on 4 vCPUs (AMD EPYC).", "r²SCAN+rVV10 single point with band energies (16 atoms, 48 k-points, bands at 97 k-points): 9 s on 16 vCPUs (AMD EPYC).", "r²SCAN+rVV10 single point with band energies, 2 runs (16 atoms, 48 k-points): 10 s (bands at 13 k-points) and 13 s (bands at 29 k-points) on 4 vCPUs (AMD EPYC).", "Together these used 15 vCPU-minutes."]}}